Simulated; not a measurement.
{"formula": "InHfF5", "space_group": "Immm", "property": "effective masses", "method": {"name": "r²SCAN+rVV10 without spin–orbit coupling or phonons, as the bare bands' conductivity masses, averaged over each edge's carriers at 300 K", "program": "The DFT code and BoltzTraP2 26.3.1", "known_error": "We have no test on bands as narrow as its holes', whose masses depend strongly on the functional, and whose real carriers often hop as small polarons, while in our tests the electrons' masses of 12 semiconductors were 8% off HSE06's."}, "notes": ["The layers lie in the ab plane.", "A carrier's mass is the harmonic mean over directions.", "The distance to the next band is the least at one k-point, among the states within 0.1 eV of the edge.", "Coordinates of k are in the reciprocal axes of the conventional cell.", "The remaining notes are on the crystal's structure and ground state.", "The gap of a halide in r²SCAN+rVV10 is typically 25 to 35% too narrow, by our tests."], "values": {"electron_mass_mₑ": 0.6, "electron_masses_by_direction_mₑ": {"along b": 0.45, "along a": 0.66, "along c": 0.82}, "electron_mass_within_layers_mₑ": 0.53, "electron_density_of_states_mass_mₑ": 1.0, "effective_density_of_conduction_states_at_300_K_per_cm3": 2.5e+19, "conduction_bottom_at": "zone-boundary point k = (0, 0.5, 0.5)", "distance_to_the_next_conduction_band_eV": 0.78, "hole_mass_mₑ": 5.4, "hole_masses_by_direction_mₑ": {"along a": 2.4, "along c": 13, "along b": 14}, "hole_mass_within_layers_mₑ": 4.1, "hole_density_of_states_mass_mₑ": 11, "effective_density_of_valence_states_at_300_K_per_cm3": 9e+20, "valence_top_at": "zone-boundary point k = (0.5, 0.5, 0.5)", "distance_to_the_next_valence_band_eV": 2.0}, "structure": {"cell": {"a": 4.187, "b": 6.394, "c": 8.571}, "sites": [["In", "2a", 0, 0, 0], ["Hf", "2c", 0.5, 0.5, 0], ["F", "2d", 0.5, 0, 0.5], ["F", "8l", 0, 0.2268, 0.345]], "relaxed_in": "r²SCAN+rVV10", "starting_structure": "a calculated one from the Alexandria database"}, "ground_state": {"method": "r²SCAN+rVV10", "program": "dft", "energy_above_hull_meV_per_atom": 176, "magnetic_order": "none"}, "notes_on_the_results": {"notes": ["The remaining notes are on the crystal's structure and ground state.", "Another structure of this formula, one built by analogy with a form of TlZrF₅, in space group P2_1/c, lies 161 meV per atom below the crystal."]}, "run_times": {"this_property": ["r²SCAN+rVV10 single point with band energies (7 atoms, 96 k-points, bands at 102 k-points): 10 s on 4 vCPUs (AMD EPYC).", "r²SCAN+rVV10 single point with band energies, 4 runs (7 atoms, 96 k-points): from 6 s (bands at 218 k-points) to 7 s (bands at 320 k-points) on 16 vCPUs (AMD EPYC), summing to 26 s.", "BoltzTraP2, band interpolation and Boltzmann transport (7 atoms, 2 bands, 576 irreducible k-points): 9 s on 4 vCPUs (Intel Xeon).", "Together these used 8.2 vCPU-minutes."]}}